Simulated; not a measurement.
{"formula": "Cs3Sb2Br9", "space_group": "P-3m1", "property": "electric field gradients and quadrupole couplings", "method": {"name": "r²SCAN+rVV10", "program": "dft", "known_error": "In our tests on 74 crystals, 83 quadrupole couplings of various elements lay typically 10% from the measured ones, and within 25% four times in five, though small ones can be far off."}, "notes": ["The gradients are for atoms at rest. Vzz is the tensor's principal value of largest size. A coupling is the size of eQVzz/h, for the isotope's tabulated quadrupole moment Q (Stone, IAEA, INDC(NDS)-0833, 2021). A site's number counts its element's sites in the structure's order.", "Spin–orbit coupling is left out, which can move the gradients at and beside Sb. In our tests it moved some heavy elements' by next to nothing, and Bi's in Bi₂Se₃ by over half.", "The remaining notes are on the crystal's structure and ground state.", "The gap of a halide in r²SCAN+rVV10 is typically 25 to 35% too narrow, by our tests.", "With spin–orbit coupling a gap in r²SCAN+rVV10 is usually too narrow, so it needn't be nearer the real one than the gap without."], "structure": {"cell": {"a": 7.829, "c": 9.668}, "sites": [["Cs", "1a", 0, 0, 0], ["Cs", "2d", "1/3", "2/3", 0.3305], ["Sb", "2d", "1/3", "2/3", 0.8087], ["Br", "3e", 0.5, 0, 0], ["Br", "6i", 0.1676, 0.8324, 0.6602]], "relaxed_in": "r²SCAN+rVV10", "starting_structure": "a guess, made by putting other elements into another crystal's structure, and relaxing or resizing it with learned potentials"}, "values": {"sites": {"Cs1": {"Vzz_1e21_V_per_m2": 0.52, "asymmetry": 0.0, "isotope": "133Cs", "quadrupole_coupling_size_MHz": 0.043, "highest_NQR_line_MHz": 0.009}, "Cs2": {"Vzz_1e21_V_per_m2": 0.036, "asymmetry": 0.01, "isotope": "133Cs", "quadrupole_coupling_size_MHz": 0.003, "highest_NQR_line_MHz": 0.0006}, "Sb": {"Vzz_1e21_V_per_m2": -3.96, "asymmetry": 0.0, "isotope": "121Sb", "quadrupole_coupling_size_MHz": 52.1, "highest_NQR_line_MHz": 15.6}, "Br1": {"Vzz_1e21_V_per_m2": 26.9, "asymmetry": 0.03, "Vzz_axis": "towards a neighbouring Sb", "isotope": "79Br", "quadrupole_coupling_size_MHz": 200, "highest_NQR_line_MHz": 100}, "Br2": {"Vzz_1e21_V_per_m2": 30.8, "asymmetry": 0.01, "Vzz_axis": "towards a neighbouring Sb", "isotope": "79Br", "quadrupole_coupling_size_MHz": 230, "highest_NQR_line_MHz": 115}}}, "ground_state": {"method": "r²SCAN+rVV10", "program": "dft", "energy_above_hull_meV_per_atom": 0, "magnetic_order": "none"}, "notes_on_the_results": {"notes": ["By Löwdin's projections, Br1's p orbital along the axis of Vzz holds 1.63 electrons, and the two across it 1.88 each on average; Br2's p orbital along the axis of Vzz holds 1.58 electrons, and the two across it 1.88 each on average. These counts move charge from anions to cations, so they compare only between sites with like neighbours, and to about 0.03 electron. In our tests such counts followed large changes of a gradient, but not always those of about 10%.", "The remaining notes are on the crystal's structure and ground state.", "The crystal's relaxation began in space group C2/m with 14 atoms in the primitive cell, and ended within 0.03 Å of the higher symmetry of space group P-3m1."]}, "run_times": {"this_property": ["r²SCAN+rVV10 single point with electric field gradients (14 atoms, 90 k-points): 5 s on 16 vCPUs (AMD EPYC).", "r²SCAN+rVV10 single point (14 atoms, 90 k-points): 22 s on 16 vCPUs (Intel Xeon).", "Together these used 7.2 vCPU-minutes."]}}